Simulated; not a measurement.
{"film": "amorphous SiO₂ with one OH group to six Si", "guest": "Au", "charge": "+1", "method": "Plane-wave PAW DFT in our DFT code, at Γ, in fixed periodic cells with one added atom of the guest. Many starts were proposed by a learned potential, and r²SCAN found every structure here, with a cutoff of 330 eV, coarse grids and a held total spin. Energies are single points at those structures, with a free spin and the program's search for lower electronic states, in r²SCAN, r²SCAN+rVV10 and PBEsol at 570 eV, and in HSE06 and DD-PBE0 at 510 eV. (The cutoffs are smooth, and the program's warnings quote their upper ends, 10% higher.) Another method may prefer another site, spin or path than r²SCAN's. DD-PBE0 is PBE0 with 1/ε∞ of exact exchange, here 0.47. A full shell with a wide gap was tested for a magnetic state only in r²SCAN. There is no spin–orbit coupling, and no thermal or zero-point term. A cell's highest filled and lowest empty Kohn–Sham levels are given where they lie at the guest, shifted for its images, which can put them outside the gap.", "cells": "The film is modelled by 5 periodic cells, with no surface, which were chosen from 12 for a low energy and a wide gap. Each was built from chosen groups, with no dangling bond, by Wooten, Winer and Weaire's bond switching on our own rough springs, at a chosen 2.15 g/cm³, so its chemistry is assumed, and a deposited film has more defects. The learned potential PET-MAD-S 1.6 then relaxed each, with or without a brief anneal, and kept whichever of 60 or more local disturbances lowered it, and r²SCAN+rVV10 relaxed it to zero stress. This record uses 3 of them.", "check_against_measurements": "This film and charge haven't been checked. In the method's main check, which it missed, singly charged ions' barriers in SiO₂ and As₂Se₃ were about a quarter too low. Six looser comparisons were from 56% too low to 31% too high, and four disputed or doubtful measurements were missed by factors of 2 to 9.", "known_errors": "Cells' barriers scatter by a median 21% of their mean. A missed chain leaves a barrier too high, and a missed site too low. Searched twice as hard from another seed, 11 barriers under 2.8 eV moved by a mean of 7% (37% at worst). Higher ones are usually too high: 11 moved by a mean of 12% (39% at worst), mostly downwards. The RPA, at r²SCAN's structures, differed from 113 full shells' barriers by a mean of 4%, and VASP's r²SCAN from 14 barriers by 1%. In cells four times as large, 9 barriers at charge +1 moved by a mean of 1.4%, and 3 other saddles weren't found again. Real films have rarer and deeper traps, and other defects, than a few small cells do.", "film_alone": {"atoms_in_a_cell": {"Si": 36, "O": 75, "H": 6}, "density_g_per_cm3": 2.2, "r²SCAN_permittivity_at_Γ_as_a_median_of_three_cells": {"static": 3.94, "optical": 2.13}, "gap_at_Γ_eV": {"r²SCAN": 6.36, "r²SCAN+rVV10": 6.23, "PBEsol": 5.64, "HSE06": 7.5, "DD-PBE0": 10.59}}, "definitions": "A cell's barrier is the highest top on the lowest chain of hops found that takes the guest from its lowest site to a site at least 10 Å away, and counts from the lowest site. The search, in r²SCAN, pulled the guest from the low sites in many directions, ran elastic bands between some of them, converged the saddles that mattered, and relaxed to both sides of each. The other methods were run only at the first site and r²SCAN's one or two highest tops, so they can miss their own highest. It's that atom's own barrier, with no field and no other defect. The charge is the whole cell's, and the barrier has no correction for its images. The film's strain energy is that of its atoms as they stand, with the guest taken away, over the untouched film. Its lasting change compares the last site with the first, each emptied and relaxed. Two of the film's atoms count as bonded up to 0.33 Å over their covalent radii's sum, unless both are Si, Ge, B or P and they share two or more N, O or C neighbours. A bond is listed as broken or made only if their distance also changes by over 0.5 Å, and a metal's contacts with metals, Si or Ge aren't listed.", "this_charge's_mean_energy_over_the_stablest_at_mid-gap_eV": {"r²SCAN": 0.0, "HSE06": 0.0}, "mean_barrier_eV": {"r²SCAN": 1.14, "r²SCAN+rVV10": 1.18, "PBEsol": 1.17, "HSE06": 1.02, "DD-PBE0": 1.04}, "methods_spread_percent_of_r²SCAN's": 14, "methods_agree_on_the_cells'_order": false, "rates": {"about": "log₁₀ of the rate a second of such a move, from each method's mean barrier, with an assumed prefactor of 10¹³ a second, no field, and the film and the charge unchanged. An error of 0.2 eV is 1.5 powers of ten at 400 °C.", "100 °C": {"r²SCAN": -2.4, "r²SCAN+rVV10": -2.9, "PBEsol": -2.8, "HSE06": -0.8, "DD-PBE0": -1.0, "r²SCAN's_slowest_and_fastest_cells": [-3.3, -1.0]}, "400 °C": {"r²SCAN": 4.5, "r²SCAN+rVV10": 4.2, "PBEsol": 4.2, "HSE06": 5.4, "DD-PBE0": 5.2, "r²SCAN's_slowest_and_fastest_cells": [4.0, 5.2]}}, "by_cell": {"cell 1": {"search": "161 pulls and 9 bands met 90 sites and 13 converged saddles, in 5,627 force calls, of which the last 3,989 gained little or nothing.", "barrier_eV": {"r²SCAN": 1.21, "r²SCAN+rVV10": 1.27, "PBEsol": 1.37, "HSE06": 1.08, "DD-PBE0": 1.12}, "r²SCAN": {"lowest_site": {"film's_bonds_changed": "none", "neighbours_Å": "O 2.06, O 2.12", "guest's_Bader_charge_e": 0.56, "cell's_moment_μB": 0, "highest_filled_level": {"over_the_film's_valence_edge_eV": 0.61, "share_on_the_guest": 0.69}, "lowest_empty_level": {"over_the_film's_valence_edge_eV": 4.6, "share_on_the_guest": 0.4}, "film's_strain_energy_eV": 0.75, "atoms_within_3.6_Å_of_the_guest_xyz": "O 0.20 -1.90 -0.79; O -0.57 2.02 0.25; H 0.97 -1.94 -1.39; O -2.51 0.60 -0.64; O 2.50 0.73 -0.74; H -0.73 2.38 1.16; Si -1.86 2.06 -0.82; O 2.82 -1.25 0.82; Si -0.02 -3.22 0.20; Si 3.18 -0.75 -0.67; O 0.26 0.26 -3.35; O -1.27 2.14 -2.31; O 2.40 1.71 1.74; O -1.95 -1.07 2.63; O -1.44 -3.04 0.88; Si 2.97 1.92 0.27"}, "highest_top": {"distance_from_the_lowest_site_Å": 5.0, "film's_bonds_changed_since_then": "none", "neighbours_Å": "O 2.44, O 2.55, O 2.60", "guest's_Bader_charge_e": 0.67, "cell's_moment_μB": 0, "lowest_empty_level": {"over_the_film's_valence_edge_eV": 2.07, "share_on_the_guest": 0.65}, "film's_strain_energy_eV": 0.43, "atoms_within_3.6_Å_of_the_guest_xyz": "O -1.17 -2.14 -0.09; O -0.41 -1.14 -2.24; O -0.21 2.35 1.09; O -1.53 2.09 -1.18; Si -1.70 2.32 0.40; O -2.57 1.05 0.87; Si -1.45 -2.28 -1.70; Si -1.68 -2.55 1.43; O -0.35 -2.63 2.32; O -2.64 -1.36 1.91"}, "hops": [{"top_eV": 1.21, "neighbours_at_the_top_Å": "O 2.44, O 2.55, O 2.60", "next_site_eV": 0.03, "neighbours_there_Å": "O 2.11, O 2.13", "guest_moves_Å": 9.1, "film's_largest_move_Å": 1.8, "lesser_sites_passed": 6}, {"top_eV": 1.06, "top_is": "a site with next to no barrier beside it", "neighbours_at_the_top_Å": "O 2.01, O 2.05", "next_site_eV": 1.06, "neighbours_there_Å": "O 2.01, O 2.05", "guest_moves_Å": 1.3, "film's_largest_move_Å": 0.7}], "film's_bonds_changed_at_the_end": "none", "lasting_change_in_the_film_eV": 0.1}}, "cell 2": {"search": "203 pulls and 7 bands met 123 sites and 24 converged saddles, in 7,381 force calls, of which the last 4,380 gained little or nothing.", "barrier_eV": {"r²SCAN": 1.19, "r²SCAN+rVV10": 1.25, "PBEsol": 1.15, "HSE06": 0.94, "DD-PBE0": 0.96}, "r²SCAN": {"lowest_site": {"film's_bonds_changed": "none", "neighbours_Å": "O 2.05, O 2.10", "guest's_Bader_charge_e": 0.58, "cell's_moment_μB": 0, "highest_filled_level": {"over_the_film's_valence_edge_eV": 0.12, "share_on_the_guest": 0.76}, "lowest_empty_level": {"over_the_film's_valence_edge_eV": 4.6, "share_on_the_guest": 0.43}, "film's_strain_energy_eV": 0.63, "atoms_within_3.6_Å_of_the_guest_xyz": "O 1.64 -0.29 -1.20; O -1.72 0.16 1.19; H 2.48 -0.51 -0.76; O -0.07 -1.15 2.65; O -0.07 -0.21 -3.07; Si -1.48 -0.41 2.74; Si 1.50 0.02 -2.85; Si -3.20 0.15 0.37; O -2.93 1.02 -0.94; O -0.29 3.21 0.67; O 1.76 2.95 -0.96"}, "highest_top": {"distance_from_the_lowest_site_Å": 9.2, "film's_bonds_changed_since_then": "none", "neighbours_Å": "O 2.18", "guest's_Bader_charge_e": 0.7, "cell's_moment_μB": 0, "highest_filled_level": {"over_the_film's_valence_edge_eV": -0.45, "share_on_the_guest": 0.75}, "lowest_empty_level": {"over_the_film's_valence_edge_eV": 2.11, "share_on_the_guest": 0.69}, "film's_strain_energy_eV": 0.42, "atoms_within_3.6_Å_of_the_guest_xyz": "O 0.68 1.81 -1.02; H 1.58 1.90 -0.64; O -0.76 1.37 2.41; O 1.57 0.31 2.48; O 0.37 -0.77 -2.96; O 3.06 0.92 0.34; H 1.24 -2.98 0.99; O 0.48 -3.36 0.51; O 2.83 -0.08 -2.07; Si 0.54 2.42 -2.58"}, "hops": [{"top_eV": 1.0, "neighbours_at_the_top_Å": "O 2.17, O 2.50, O 2.50", "next_site_eV": 0.31, "neighbours_there_Å": "O 2.04, O 2.07", "guest_moves_Å": 8.4, "film's_largest_move_Å": 2.1, "lesser_sites_passed": 8}, {"top_eV": 1.14, "neighbours_at_the_top_Å": "O 2.18, O 2.27", "next_site_eV": 0.06, "neighbours_there_Å": "O 2.04, O 2.10", "guest_moves_Å": 5.0, "film's_largest_move_Å": 1.8, "lesser_sites_passed": 2}, {"top_eV": 0.72, "neighbours_at_the_top_Å": "O 2.08, O 2.20", "next_site_eV": 0.1, "neighbours_there_Å": "O 2.04, O 2.10", "guest_moves_Å": 0.1, "film's_largest_move_Å": 1.6, "lesser_sites_passed": 7}, {"top_eV": 0.54, "neighbours_at_the_top_Å": "O 2.07, O 2.47, O 2.47", "next_site_eV": 0.04, "neighbours_there_Å": "O 2.05, O 2.09", "guest_moves_Å": 1.5, "film's_largest_move_Å": 1.3, "lesser_sites_passed": 2}, {"top_eV": 0.47, "neighbours_at_the_top_Å": "O 2.07, O 2.46, O 2.47", "next_site_eV": 0.04, "neighbours_there_Å": "O 2.04, O 2.10", "guest_moves_Å": 1.4, "film's_largest_move_Å": 0.4}, {"top_eV": 1.19, "neighbours_at_the_top_Å": "O 2.18", "next_site_eV": 0.05, "neighbours_there_Å": "O 2.04, O 2.09", "guest_moves_Å": 4.7, "film's_largest_move_Å": 1.2, "lesser_sites_passed": 1}], "film's_bonds_changed_at_the_end": "none", "lasting_change_in_the_film_eV": -0.08}}, "cell 3": {"search": "216 pulls and 10 bands met 101 sites and 31 converged saddles, in 7,687 force calls, of which the last 3,862 gained little or nothing.", "barrier_eV": {"r²SCAN": 1.04, "r²SCAN+rVV10": 1.03, "PBEsol": 0.98, "HSE06": 1.05, "DD-PBE0": 1.05}, "r²SCAN": {"lowest_site": {"film's_bonds_changed": "none", "neighbours_Å": "O 2.05, O 2.07", "guest's_Bader_charge_e": 0.57, "cell's_moment_μB": 0, "highest_filled_level": {"over_the_film's_valence_edge_eV": 0.04, "share_on_the_guest": 0.74}, "lowest_empty_level": {"over_the_film's_valence_edge_eV": 4.59, "share_on_the_guest": 0.43}, "film's_strain_energy_eV": 0.6, "atoms_within_3.6_Å_of_the_guest_xyz": "O 1.46 1.28 -0.65; O -1.63 -1.06 0.71; H 1.50 2.06 -0.05; O -0.84 2.73 -0.59; O 0.96 1.22 2.50; Si -2.65 -1.38 -0.59; Si -2.02 -0.88 2.35; O -2.97 -0.03 -1.44; O -1.78 -2.36 -1.56; O -1.22 1.37 -2.81; O -0.67 -0.71 3.22; Si 2.71 1.25 -1.75; O 2.47 -0.11 -2.55"}, "highest_top": {"distance_from_the_lowest_site_Å": 10.6, "film's_bonds_changed_since_then": "none", "neighbours_Å": "O 2.20, O 2.32, O 2.57", "guest's_Bader_charge_e": 0.59, "cell's_moment_μB": 0, "highest_filled_level": {"over_the_film's_valence_edge_eV": 0.02, "share_on_the_guest": 0.67}, "lowest_empty_level": {"over_the_film's_valence_edge_eV": 3.5, "share_on_the_guest": 0.5}, "film's_strain_energy_eV": 0.53, "atoms_within_3.6_Å_of_the_guest_xyz": "O -1.10 -0.77 1.74; O 2.08 0.88 -0.52; O 0.27 0.98 -2.36; O -0.73 1.83 1.90; Si 1.82 0.58 -2.12; O -2.29 -1.24 -1.54; Si -1.35 0.57 2.70; H -0.12 1.88 -2.45; O -0.09 -2.65 -1.73; O 1.91 -1.01 -2.33; Si -1.30 -2.43 1.84; Si -1.00 3.04 0.86; O -2.23 2.51 -0.08; Si -1.61 -2.70 -1.25; O -1.64 -2.95 0.36; O 0.35 3.41 0.06; Si 1.50 -2.52 -1.89"}, "hops": [{"top_eV": 0.57, "neighbours_at_the_top_Å": "O 2.10, O 2.41, O 2.50", "next_site_eV": 0.27, "neighbours_there_Å": "O 2.06, O 2.12", "guest_moves_Å": 1.3, "film's_largest_move_Å": 1.2, "lesser_sites_passed": 1}, {"top_eV": 0.79, "neighbours_at_the_top_Å": "O 2.22", "next_site_eV": 0.28, "neighbours_there_Å": "O 2.10, O 2.12", "guest_moves_Å": 2.1, "film's_largest_move_Å": 0.7}, {"top_eV": 0.91, "neighbours_at_the_top_Å": "O 2.15, O 2.37, O 2.50", "next_site_eV": 0.34, "neighbours_there_Å": "O 2.08, O 2.09", "guest_moves_Å": 2.7, "film's_largest_move_Å": 1.2, "lesser_sites_passed": 1}, {"top_eV": 0.74, "neighbours_at_the_top_Å": "O 2.28, O 2.37", "next_site_eV": 0.21, "neighbours_there_Å": "O 2.02, O 2.07", "guest_moves_Å": 3.0, "film's_largest_move_Å": 1.4, "lesser_sites_passed": 3}, {"top_eV": 0.9, "neighbours_at_the_top_Å": "O 2.31, O 2.47", "next_site_eV": 0.35, "neighbours_there_Å": "O 2.00, O 2.04", "guest_moves_Å": 3.9, "film's_largest_move_Å": 1.9, "lesser_sites_passed": 3}, {"top_eV": 1.04, "neighbours_at_the_top_Å": "O 2.20, O 2.32, O 2.57", "next_site_eV": 0.64, "neighbours_there_Å": "O 2.06, O 2.08", "guest_moves_Å": 3.0, "film's_largest_move_Å": 0.4, "lesser_sites_passed": 1}], "film's_bonds_changed_at_the_end": "none", "lasting_change_in_the_film_eV": 0.0}}}, "run_times": ["further relaxations at one charge, in r²SCAN at the searches' cutoff, in our DFT code, 3 runs (118 atoms): 53 to 64 s each on one H100.", "a stretch of the search for hops, in r²SCAN at the searches' cutoff, in our DFT code, 3 runs (118 atoms): 596 to 779 s each on one H100.", "bands that could complete a lower chain, in r²SCAN at the searches' cutoff, in our DFT code, 3 runs (118 atoms): 29 to 57 s each on one H100.", "single points in r²SCAN, with the search for lower states, in our DFT code, 10 runs (117 to 118 atoms): 44 to 487 s each on 8 vCPUs (AMD EPYC 9755).", "single points in r²SCAN, then r²SCAN+rVV10, then PBEsol, with the search for lower states, in our DFT code, 9 runs (118 atoms): 116 to 192 s each on 8 vCPUs (AMD EPYC 9755).", "single points in HSE06, then DD-PBE0, with the search for lower states, in our DFT code, 9 runs (118 atoms): 16 to 21 s each on one H100.", "relaxations of the film with the guest taken out, in r²SCAN at the searches' cutoff, in our DFT code, 3 runs (117 atoms): 159 to 211 s each on 4 vCPUs (AMD EPYC 9755)."]}